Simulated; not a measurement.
{"formula": "Cu2FeBr6", "space_group": "C2/c", "property": "magnetic ground state among collinear orders", "method": {"name": "r²SCAN+U+rVV10 (U = 3 eV on Cu and 2.5 eV on Fe)", "program": "dft", "known_error": "On oxides and halides with a U in our tests, it told rightly whether a magnet has a net moment or is an antiferromagnet in 158 of 184, missed measured ordered moments by 0.3 μB on average, and gave an order to 10 of 11 that really have none. Its competing phases and elements may have used any of our builds. Put on one zero, their energies agreed within 0.13 meV per atom in nine of ten, but about one magnetic run in fifty ended in another state."}, "notes": ["The moments are spins alone, and a site's is that within a sphere whose radius is about 0.4 of its atom's shortest bond.", "A label such as Br1 counts that element's sites, in the structure's order.", "The polarisation is averaged over about 0.1 eV."], "caution": "Some of these results are doubtful; see the notes after them.", "structure": {"cell": {"a": 13.23, "b": 14.599, "c": 5.96, "beta": 119.99}, "sites": [["Cu", "8f", 0.1848, 0.0797, 0.3233], ["Fe", "4e", 0, 0.315, 0.25], ["Br", "8f", 0.1141, 0.4069, 0.6183], ["Br", "8f", 0.1223, 0.232, 0.1387], ["Br", "8f", 0.141, 0.0725, 0.6617]], "relaxed_in": "r²SCAN+U+rVV10 (U = 3 eV on Cu and 2.5 eV on Fe)", "starting_structure": "a calculated one from the Alexandria database"}, "values": {"magnetic_order": "ferromagnetic", "kind_of_order_is_decided_in_this_method": false, "net_moment_μB_per_formula_unit": 4.0, "magnetisation_T": 0.19, "site_moments_μB": {"Cu": -0.23, "Fe": 3.86, "Br1": 0.12, "Br2": 0.09, "Br3": -0.09}, "spin_polarisation_at_fermi_level_percent": 100, "whole_band_gap_of_the_insulating_spin_eV": 1.42}, "ground_state": {"method": "r²SCAN+U+rVV10", "program": "dft", "energy_above_hull_meV_per_atom": 84}, "notes_on_the_results": {"notes": ["A second start reached a lower form with another magnetic state, so the kind of order isn't decided.", "By their coarse meshes of k-points, the list's energies can be several meV off.", "The crystal's relaxation moved far from the starting structure.", "Started from a learned potential's guess instead, DFT relaxes the crystal into another form, with space group P-1 and 27.96 Å³ per atom, which is 4 meV per atom lower. That form is antiferromagnetic, with moments of up to 3.87 μB within atomic spheres.", "The magnetic order is undecided, since the lowest states are too close to rank with confidence. One of them has opposed spins and no net moment, and the values are for another.", "This is the lowest state found from 25 collinear starts. The list's distances and energies, per Fe, are from rougher runs with fewer k-points, on the structure relaxed from parallel spins. With the two compared states relaxed and with the full k-points, the best other state lies 0.5 meV per Fe higher. The list leaves out further states, from −9.1 up.", "The electrons with a U may settle in several states, and this is the lowest that a search found in this cell.", "It is a half-metal, with its gap in the minority spin.", "The crystal comes out as a metal with its U, which suits insulators: a U favours moments, and an order of charges or orbitals that would open a gap can be missed."]}}